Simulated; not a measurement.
{"property": "adsorption energy", "adsorbate": "PF5", "adsorbate_name": "phosphorus pentafluoride", "adsorbate_formula": "F5P", "surface": "α-cristobalite SiO₂(101) with 4.9 single silanols per nm²", "series": ["Adsorption of fluorinating gases on α-cristobalite SiO₂(101) with 4.9 single silanols per nm², changing the gas", "Adsorption of compounds of P on α-cristobalite SiO₂(101) with 4.9 single silanols per nm², changing the ligands", "Adsorption of the compounds MF5 on α-cristobalite SiO₂(101) with 4.9 single silanols per nm², changing the central atom M", "Adsorption of PF5 on the metals, nitrides and oxides that meet in selective deposition, changing the surface"], "definition": "The energy of the slab with one adsorbate, less those of the relaxed clean slab and the free adsorbate, so that a negative one means binding. It has no zero-point, thermal or spin–orbit term.", "method": "Plane-wave PAW DFT, with a dipole correction and Gaussian smearing of 0.01 eV, extrapolated to none. r²SCAN+rVV10 relaxed the slabs at a cutoff of 570 eV with the Γ point. rev-vdW-DF2, RPBE-D3, HSE06-D3 and ωB97M-V are self-consistent single points on those structures, at 510 eV (570 for ωB97M-V). D3 is the dftd3 library's, with zero damping for RPBE and Becke–Johnson damping for HSE06. The free adsorbate is in a box, at Γ. The DFT code's cutoffs are the middle of a smooth edge, and its single points have its search for lower electronic states. The slab's runs have no spin, and that with the adsorbate was tested for a magnetic state.", "slab": "The slab was cut from the bulk crystal, with two sheets of tetrahedra. Its lowest layers are held at the bulk's places, and their cut bonds are capped with H. Its top was annealed with the learned potential PET-MAD-S 1.6, and r²SCAN+rVV10 then chose among several forms. Its cell has 64 O, 32 Si and 16 H, and one adsorbate on one side, which is 0.61 per nm².", "search": "The learned potential PET-MAD with D3 and another learned potential proposed poses from 208 starts and 48 further moves. DFT took a few steps in 10 trials, and went on to relax 5. The search was for the whole molecule, and didn't look for its reactions, whose products may lie much lower. Starts were put in contact, so a barrier may lie between the gas and a structure here.", "known_errors": "Against 14 measured energies of small molecules on hydroxylated silica, r²SCAN+rVV10 failed our check. It missed them by 0.51 eV on average (95% of their mean), mostly binding too strongly, and changes between like cases by 0.30 eV (326%). The other methods' errors in the energies were 83% in rev-vdW-DF2, 78% in RPBE-D3, 101% in HSE06-D3 and 93% in ωB97M-V. All but one of those cases set a powder against the best site of a small patch of glass, which has deep hollows and strained Si. They leave out additions across a Si–O bond, by a rule made after the first results. On quartz, the one crystal, r²SCAN+rVV10's error was 5%. None of those adsorbates had F or P. In 76 adsorptions of molecules on silicon and, less often, its oxide and nitride, mostly weak ones, the mean differences from our values corrected to CCSD(T) were 8% (0.05 eV) for r²SCAN+rVV10, 10% for rev-vdW-DF2, 12% for ωB97M-V, 15% for RPBE-D3 and 17% for HSE06-D3. In 70 random cases, two searches that were at least as thorough as this one differed by over 0.05 eV in five (by up to 1.2 eV, or about 50%), and in a sixth only one of them found a minimum with the molecule whole. So a lower structure is missed in a few per cent or more. In 25 cases, 1.3 to 2 times the area moved the energy by 0.02 eV on average (1%), and 0.19 at most. In 27 cases on nine crystalline faces, a slab half as thick again moved it by 0.01 eV on average (1%) and 0.08 at most, but on rutile TiO₂(110) the thickness moved it by up to 0.3 eV (12%).", "adsorption_energy_eV": {"r²SCAN+rVV10": -0.6, "rev-vdW-DF2": -0.44, "RPBE-D3": -0.27, "HSE06-D3": -0.52, "ωB97M-V": -0.55}, "agreement": "The 5 functionals agree on the sign. They span 0.33 eV, or 55% of r²SCAN+rVV10's value.", "lower_product_from_another_start": {"about": "So in r²SCAN+rVV10 the whole adsorbate is at best metastable. The barrier to this wasn't calculated and may be high, and other products may lie lower.", "binding": "It is split into F4HOP (with OH from the slab, with no bond to the surface) and F (bonded to the surface's Si). Within the adsorbate 1 P–F bond opened. Within the slab 1 Si–O bond opened.", "energy_from_the_same_zero_eV": {"r²SCAN+rVV10": -1.12, "rev-vdW-DF2": -1.03, "RPBE-D3": -0.97, "HSE06-D3": -1.11, "ωB97M-V": -1.07}}, "log10_of_the_desorption_rate_per_s": {"about": "Only an estimate, which takes the binding energy for the barrier. Its prefactor of 1e16 per second is assumed, and could be off by two or three powers of ten. Each 0.1 eV of error in the energy is about another, and r²SCAN+rVV10 mostly binds too strongly, so the true rate is probably higher, and may lie outside the range. A reaction may come first.", "150 °C": {"r²SCAN+rVV10": 9, "range_over_the_functionals": [9, 13]}, "300 °C": {"r²SCAN+rVV10": 11, "range_over_the_functionals": [11, 14]}}, "in_r²SCAN+rVV10": {"geometry": {"about": "A bond here is a distance within 0.4 Å of the sum of two covalent radii, or 0.3 Å with H.", "binding": "Its P is bonded to 1 O of the surface. It accepts 1 hydrogen bond.", "bonds_to_the_surface": {"adsorbate P (which had bonds to 5 F) to surface O (which had bonds to 1 H and 1 Si)": {"ang": [1.97], "bond_index_ICOBI": [0.34]}}, "hydrogen_bonds_ang": [{"surface O–H···F": 1.86}], "height_of_its_lowest_F_over_the_outermost_O_ang": 1.07, "its_most_changed_bonds_free_and_adsorbed_ang": {"P–F": [[1.543, 1.616], [1.543, 1.576], [1.582, 1.604], [1.543, 1.554]]}, "largest_move_in_the_slab_but_for_H_ang": {"O": 0.3}, "shortest_distance_to_its_periodic_images_ang": 10.45}, "parts_of_the_energy_eV": {"straining_the_slab": 0.26, "straining_the_adsorbate": 0.75, "joining_the_two_in_those_shapes": -1.61}, "rVV10's_term_within_the_whole_eV": -0.2, "bader_charges_e": {"net_on_the_adsorbate's_atoms": -0.11, "at_its_closest_bonds_before_and_after": {"adsorbate P (which had bonds to 5 F)": [4.03, 3.99], "surface O (which had bonds to 1 H and 1 Si)": [-1.45, -1.45]}}, "dipole_of_the_free_adsorbate_debye": 0.0, "shift_of_the_vacuum_level_on_adsorption_eV": 0.47, "vibrations": {"about": "Harmonic and unscaled. The slab is fixed but for atoms bonded to the adsorbate (unless 6.5 or more times as heavy as their partner), so some modes are partly the slab's. The zero-point change is with all of it fixed. The adsorbed list has only modes with over 12% of their kinetic energy on the adsorbate, so it may lack the P–O stretching against the surface, in which mostly the slab's lighter atom moves. Modes against the surface are rough, and those under 100 cm⁻¹ aren't listed.", "free_per_cm": [1005, 1004, 930, 797, 634, 565, 520, 520, 504, 504, 167, 166], "adsorbed_per_cm": [905, 903, 893, 747, 689, 585, 537, 534, 499, 471, 419, 385, 309, 265, 198, 119, 107], "change_of_zero_point_energy_on_adsorption_eV": 0.03}, "structure": {"about": "In Å, from the slab's nearest atom, with z along the outward normal.", "cell_ang": [[12.857, 0.0, 0.0], [-2.052, 12.692, 0.0], [0.0, 0.0, 29.0]], "adsorbate": ["P 2.57 0.82 1.44", "F 1.37 -0.25 1.23", "F 3.52 -0.38 1.83", "F 2.15 1.19 2.89", "F 3.79 1.81 1.35", "F 1.64 1.92 0.73"], "nearest_atoms_of_the_slab": ["H 0.00 0.00 0.00", "O 3.05 0.31 -0.41", "H -0.20 3.10 0.09", "H 3.12 -0.67 -0.48", "O -0.61 0.29 -0.69", "O 1.92 2.01 -2.12", "Si 3.26 1.19 -1.83", "O 4.52 2.17 -1.70", "O -0.81 3.75 -0.28", "H 4.17 -2.83 -0.29", "O 3.33 -2.70 -0.76"]}}, "orbital_levels_from_the_vacuum_eV": {"about": "A thin slab's edges differ from a thick crystal's, and may be those of either face. An empty level within 1.2 eV of the vacuum is left out.", "r²SCAN+rVV10": {"clean_slab_over_the_whole_zone": {"highest_filled": -8.31, "lowest_empty": -1.59}, "free_adsorbate": {"highest_filled": -10.44}, "with_the_adsorbate_on_the_mesh": {"highest_filled": -8.69, "lowest_empty": -2.0, "shares_of_those_on_the_adsorbate": [0.0, 0.05]}}, "HSE06": {"clean_slab_over_the_whole_zone": {"highest_filled": -9.17, "lowest_empty": -1.4}, "free_adsorbate": {"highest_filled": -11.74}, "with_the_adsorbate_on_the_mesh": {"highest_filled": -9.59, "lowest_empty": -1.78, "shares_of_those_on_the_adsorbate": [0.0, 0.06]}}}, "runs_below": "They are those on the slab with its adsorbate, and any that ran out of memory. The references' had like inputs, and are left out with their warnings. The first steps were stopped after six on purpose, which the DFT code can call a failure.", "run_times": ["relaxations with a learned potential, and not DFT (118 atoms): 22 s on one shared H100.", "search for poses with the learned potential PET-MAD-S 1.6.0 and D3 (118 atoms): 1,542 s on 16 vCPUs (AMD EPYC).", "r²SCAN+rVV10 first steps from several poses in the DFT code, 3 runs (118 atoms): 150 to 386 s each on 8 vCPUs (AMD EPYC).", "r²SCAN+rVV10 relaxation, 5 runs (118 atoms): 74 to 219 s each on 8 vCPUs (AMD EPYC).", "r²SCAN+rVV10 forces at displaced structures, for vibrations, in the DFT code (118 atoms): 1,798 s on 8 vCPUs (AMD EPYC).", "run in the DFT code that needed more memory: 171 s on 8 vCPUs (AMD EPYC).", "r²SCAN+rVV10 single point (118 atoms): 153 s on 16 vCPUs (AMD EPYC).", "r²SCAN+rVV10 single point, 2 runs (118 atoms): 85 to 166 s each on 8 vCPUs (AMD EPYC).", "rev-vdW-DF2 and RPBE single points, 2 runs (118 atoms): 53 to 55 s each on 8 vCPUs (AMD EPYC).", "HSE06 single point, 2 runs (118 atoms): 13 to 21 s each on one H200.", "ωB97M-V single point, 2 runs (118 atoms): 22 to 26 s each on one H200."]}